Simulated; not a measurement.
{"material": "amorphous SiO₂/largely crystalline HfO₂ with an oxide layer of 75% Lu and 25% Ca", "family": "dipole layers between amorphous silica and largely crystalline hafnia", "design": {"dopant": "Ca", "codopant": "Lu", "share": 75}, "added_cations_1e14_per_cm2": {"Ca": 1.81, "Lu": 5.44}, "method": "Learned potentials made this structure. NEP89 quenched the two films, and PET-MAD relaxed them, and then, with every mass set to 25 u, melted the middle of the stack at 5000 K, held it at 3200 K for 4.5 ps, cooled it to 1400 K in 9 ps and then to 100 K, and relaxed it. r²SCAN at 500 eV (PAW, Γ point, dipole correction) then relaxed it for up to 12 steps, towards 0.12 eV/Å. Atoms tagged 0 stayed where the potentials put them, and those tagged 2 moved as one body. The undoped stacks' and crystalline oxides' values were calculated beforehand in the DFT code, with the same PAW files. A threshold shift is the vacuum step of a blank, which is the same stack with a layer of HfO₂, less this stack's.", "check_against_measurements": "This method missed its check: for six elements, differences between mean shifts were 0.32 V off, where 0.25 was allowed and predicting no change gives 0.44. That supports a large change's direction, and not its size. The other quantities are unchecked. No measured shift was compared for Ca. No measured shift was compared for Lu.", "limits": "There is no silicon channel, gate metal or fixed charge, and the layer was put at the interface by hand. The potentials have no explicit long-range electrostatics. PET-MAD's energies favour large dipoles more than r²SCAN's do, so it probably exaggerates differences between layers. The slab's free faces can set its gap. The melt's height is fixed by an assumed volume for each oxide, which the added thickness mostly repeats.", "note": "This is one small glass. Its step scatters from glass to glass by 0.6 to 1.2 V, depending on the layer, so only the mean of many is a prediction. A state's shares are as the DFT code divides it among the atoms, and another division would give other shares.", "zero_of_the_shifts": "The blank only adds HfO₂ to HfO₂, which should shift nothing, yet its vacuum step lies 0.26 ± 0.05 V from that of the stack with no layer, for an unknown cause. So the zero of these shifts is unsure by about that much, and those from the blank were mostly more negative than the measured ones.", "threshold_shift_of_all_cells_V": {"mean": -0.442, "standard_error": 0.078, "cells": 128, "mean_from_the_stack_with_no_layer": -0.178}, "r2SCAN": {"vacuum_step_hafnia_less_silica_eV": 0.262, "slab_gap_eV": 3.436, "highest_filled_state_shares": {"O": 0.93, "Si": 0.0, "Hf": 0.06, "Lu": 0.0, "Ca": 0.0}, "lowest_empty_state_shares": {"O": 0.62, "Si": 0.11, "Hf": 0.03, "Lu": 0.21, "Ca": 0.04}, "threshold_shift_V": -1.23, "largest_force_left_eV_per_angstrom": 0.045, "dopants": {"Ca": {"effective_coordination_number": 4.49, "oxygen_bond_angstrom": 2.338, "share_of_its_oxygens_on_Si": 0.75, "share_of_its_oxygens_on_Hf": 0.5}, "Lu": {"effective_coordination_number": 4.76, "oxygen_bond_angstrom": 2.185, "share_of_its_oxygens_on_Si": 0.75, "share_of_its_oxygens_on_Hf": 0.33}}, "Si_O_Si_bridges": 35, "oxygens_on_one_Si": 25, "O_O_bonds": 0}, "structure_from_the_learned_potentials": {"cell_angstrom": [10.5, 10.5, 29.0], "elements": "O O O Si O O Si O O Si Si Si O O Si Si O Si O Si O Si Si Si O O Si O Si O O O Si Si O O Si O O Si O O Si O O O O O O O O O O Si O Si Si O O Si O O O O O O O O Si O O O O Hf Hf O O O O O O O O Hf Hf O O Hf O O O Hf O O O O Hf Hf O O O O Hf O Hf O O O Hf O Hf Hf O O O O O Hf Hf Hf O O O Hf Hf O O Hf O Hf O O O Hf O Hf O O O O Hf O Hf O Lu Lu Lu O O O O O O Lu O Lu Ca O Ca O Lu O O", "tags": "0110111100111100010000100000110111010111101111010000110011100111100010102121122122212112121111111122221112222122121112211221221112222211211222111111111111111111111", "positions_angstrom": [[9.99, 1.163, 5.431], [6.388, 1.566, 10.609], [4.772, 8.329, 14.877], [6.334, 0.602, 7.221], [10.397, 8.462, 9.407], [7.51, 9.09, 16.289], [4.439, 4.441, 16.275], [0.655, 9.619, 11.671], [8.33, 4.993, 7.924], [7.31, 4.896, 9.188], [0.015, 1.633, 9.313], [3.767, 7.736, 9.528], [7.827, 9.801, 10.976], [0.438, 5.539, 9.76], [10.016, 8.405, 7.812], [2.273, 7.023, 7.041], [2.165, 5.665, 6.143], [3.049, 0.224, 16.578], [5.89, 4.426, 8.507], [10.462, 2.546, 6.22], [2.137, 4.033, 8.213], [7.879, 7.685, 5.998], [3.476, 4.43, 11.908], [8.198, 4.75, 6.307], [9.816, 9.944, 7.311], [5.176, 10.099, 6.669], [4.969, 8.501, 6.891], [7.59, 0.715, 6.203], [6.391, 2.966, 11.485], [5.563, 9.077, 12.504], [8.616, 7.689, 7.435], [7.419, 3.878, 10.532], [9.12, 3.78, 16.612], [4.347, 9.108, 13.529], [2.608, 6.528, 8.566], [1.974, 1.136, 15.733], [9.007, 10.452, 5.986], [2.361, 3.318, 12.341], [4.943, 3.729, 11.722], [7.545, 0.584, 10.022], [0.657, 2.658, 10.397], [3.49, 7.952, 6.447], [2.252, 6.936, 13.297], [2.577, 9.178, 16.391], [8.987, 1.312, 9.786], [0.447, 1.698, 12.958], [8.546, 9.016, 5.234], [7.085, 1.591, 15.977], [6.987, 0.029, 8.586], [0.841, 7.789, 7.09], [8.214, 6.169, 5.464], [1.482, 3.083, 5.86], [3.023, 4.874, 10.428], [0.804, 2.956, 12.008], [6.249, 7.796, 6.153], [5.566, 3.624, 7.108], [1.889, 5.12, 9.363], [3.315, 5.735, 12.845], [0.997, 0.336, 9.348], [2.477, 4.132, 6.628], [10.492, 2.224, 7.803], [9.634, 2.286, 16.1], [4.58, 7.132, 10.7], [2.566, 8.797, 9.797], [0.833, 6.874, 12.523], [5.664, 2.043, 7.421], [4.088, 3.887, 6.48], [4.992, 8.235, 8.48], [1.066, 9.417, 10.122], [6.736, 4.058, 6.06], [7.525, 6.295, 9.956], [9.41, 3.754, 5.877], [3.711, 0.307, 21.752], [6.548, 2.169, 18.03], [2.299, 5.564, 22.237], [2.701, 2.023, 20.256], [0.17, 7.274, 18.064], [8.92, 2.065, 23.716], [8.921, 9.061, 23.718], [2.532, 5.604, 20.065], [1.184, 0.314, 21.952], [6.435, 3.815, 21.952], [0.862, 9.065, 23.764], [6.714, 8.851, 18.257], [10.215, 0.313, 23.344], [5.17, 7.641, 17.717], [10.45, 4.256, 17.42], [2.3, 9.064, 22.237], [2.438, 0.437, 18.137], [8.92, 5.565, 23.719], [10.41, 5.414, 19.745], [9.076, 3.875, 19.713], [5.106, 3.648, 17.585], [4.316, 3.333, 15.118], [7.934, 5.514, 20.173], [2.884, 8.475, 13.0], [4.119, 7.235, 19.594], [1.234, 8.961, 18.385], [8.963, 7.308, 21.759], [3.67, 9.061, 23.71], [8.963, 0.309, 21.761], [0.861, 2.065, 23.765], [8.68, 0.167, 16.182], [2.506, 9.101, 20.047], [1.452, 5.538, 18.329], [6.436, 0.316, 21.951], [3.71, 3.811, 21.754], [1.182, 3.814, 21.949], [4.963, 7.314, 23.338], [7.884, 7.24, 18.126], [7.551, 9.065, 22.244], [2.298, 2.065, 22.236], [5.087, 1.906, 19.392], [6.109, 2.064, 23.765], [4.969, 5.488, 19.667], [2.644, 7.324, 18.146], [3.098, 5.267, 16.783], [4.962, 0.313, 23.337], [10.215, 3.813, 23.343], [3.706, 7.249, 16.207], [10.207, 2.054, 19.361], [1.185, 7.313, 21.951], [6.436, 7.315, 21.953], [3.874, 3.75, 19.581], [4.963, 3.813, 23.338], [6.11, 5.563, 23.766], [5.104, 9.264, 19.587], [3.79, 0.349, 19.743], [2.19, 6.887, 14.893], [7.55, 2.065, 22.243], [3.668, 2.062, 23.707], [3.67, 5.565, 23.708], [0.863, 5.563, 23.763], [10.215, 7.313, 23.343], [10.318, 9.133, 19.82], [9.193, 7.179, 19.615], [3.712, 7.309, 21.752], [10.205, 10.434, 17.592], [7.81, 9.019, 20.054], [8.96, 3.812, 21.761], [7.55, 5.564, 22.245], [6.11, 9.066, 23.765], [9.128, 0.32, 19.622], [8.028, 3.608, 17.862], [9.245, 9.278, 12.533], [5.317, 1.63, 14.692], [6.61, 7.879, 11.127], [10.19, 4.09, 12.377], [5.255, 5.752, 15.754], [4.59, 0.673, 16.61], [6.87, 2.546, 12.98], [9.688, 10.168, 14.439], [2.262, 3.609, 18.387], [9.764, 5.967, 11.468], [3.828, 0.172, 13.835], [1.536, 0.129, 13.864], [7.253, 6.68, 15.946], [8.533, 4.666, 15.434], [8.907, 2.941, 13.881], [7.608, 0.355, 18.187], [0.936, 2.12, 17.595], [7.725, 2.151, 20.041], [8.376, 7.421, 12.357]]}, "structure_after_r2SCAN": {"cell_angstrom": [10.5, 10.5, 29.0], "elements": "O O O Si O O Si O O Si Si Si O O Si Si O Si O Si O Si Si Si O O Si O Si O O O Si Si O O Si O O Si O O Si O O O O O O O O O O Si O Si Si O O Si O O O O O O O O Si O O O O Hf Hf O O O O O O O O Hf Hf O O Hf O O O Hf O O O O Hf Hf O O O O Hf O Hf O O O Hf O Hf Hf O O O O O Hf Hf Hf O O O Hf Hf O O Hf O Hf O O O Hf O Hf O O O O Hf O Hf O Lu Lu Lu O O O O O O Lu O Lu Ca O Ca O Lu O O", "tags": "0110111100111100010000100000110111010111101111010000110011100111100010102121122122212112121111111122221112222122121112211221221112222211211222111111111111111111111", "positions_angstrom": [[9.99, 1.163, 5.431], [6.419, 1.554, 10.536], [4.89, 8.156, 14.597], [6.334, 0.602, 7.221], [10.413, 8.459, 9.4], [7.691, 8.928, 16.037], [4.645, 4.275, 16.016], [0.757, 9.586, 11.622], [8.33, 4.993, 7.924], [7.31, 4.896, 9.188], [0.053, 1.617, 9.296], [3.786, 7.705, 9.519], [7.893, 9.775, 10.927], [0.403, 5.54, 9.692], [10.016, 8.405, 7.812], [2.273, 7.023, 7.041], [2.165, 5.665, 6.143], [3.207, 0.066, 16.365], [5.89, 4.426, 8.507], [10.462, 2.546, 6.22], [2.137, 4.033, 8.213], [7.879, 7.685, 5.998], [3.508, 4.366, 11.873], [8.198, 4.75, 6.307], [9.816, 9.944, 7.311], [5.176, 10.099, 6.669], [4.969, 8.501, 6.891], [7.59, 0.715, 6.203], [6.417, 2.938, 11.418], [5.56, 9.162, 12.292], [8.616, 7.689, 7.435], [7.461, 3.872, 10.507], [9.335, 3.644, 16.39], [4.379, 9.023, 13.346], [2.608, 6.528, 8.566], [2.12, 1.003, 15.561], [9.007, 10.452, 5.986], [2.42, 3.231, 12.304], [4.972, 3.692, 11.608], [7.589, 0.567, 9.999], [0.73, 2.651, 10.337], [3.49, 7.952, 6.447], [2.285, 6.855, 13.215], [2.748, 9.025, 16.168], [9.026, 1.307, 9.78], [0.479, 1.605, 12.838], [8.546, 9.016, 5.234], [7.268, 1.439, 15.744], [6.987, 0.029, 8.586], [0.841, 7.789, 7.09], [8.214, 6.169, 5.464], [1.482, 3.083, 5.86], [2.973, 4.862, 10.433], [0.865, 2.893, 11.957], [6.249, 7.796, 6.153], [5.566, 3.624, 7.108], [1.867, 5.117, 9.354], [3.375, 5.662, 12.814], [1.03, 0.318, 9.298], [2.477, 4.132, 6.628], [10.492, 2.224, 7.803], [9.808, 2.13, 15.903], [4.607, 7.058, 10.659], [2.608, 8.793, 9.747], [0.873, 6.787, 12.42], [5.664, 2.043, 7.421], [4.088, 3.887, 6.48], [4.992, 8.235, 8.48], [1.115, 9.4, 10.071], [6.736, 4.058, 6.06], [7.538, 6.295, 9.918], [9.41, 3.754, 5.877], [3.95, 0.118, 21.495], [6.78, 2.026, 17.832], [2.538, 5.374, 21.98], [2.92, 1.84, 19.995], [0.376, 7.098, 17.833], [9.159, 1.876, 23.46], [9.161, 8.872, 23.461], [2.757, 5.428, 19.807], [1.423, 0.125, 21.695], [6.674, 3.626, 21.695], [1.101, 8.876, 23.507], [6.916, 8.676, 18.011], [10.455, 0.124, 23.087], [5.376, 7.47, 17.439], [10.687, 4.11, 17.145], [2.539, 8.874, 21.98], [2.616, 0.267, 17.922], [9.16, 5.376, 23.462], [10.636, 5.227, 19.49], [9.306, 3.708, 19.481], [5.332, 3.475, 17.306], [4.465, 3.177, 14.857], [8.156, 5.335, 19.911], [2.923, 8.371, 12.842], [4.326, 7.056, 19.348], [1.444, 8.782, 18.149], [9.202, 7.119, 21.503], [3.909, 8.872, 23.453], [9.203, 0.12, 21.504], [1.1, 1.875, 23.508], [8.841, 0.022, 16.009], [2.738, 8.912, 19.793], [1.671, 5.367, 18.073], [6.675, 0.127, 21.695], [3.949, 3.622, 21.497], [1.421, 3.624, 21.692], [5.202, 7.124, 23.082], [8.092, 7.073, 17.87], [7.79, 8.876, 21.988], [2.537, 1.876, 21.98], [5.293, 1.737, 19.138], [6.348, 1.875, 23.508], [5.184, 5.317, 19.381], [2.851, 7.15, 17.893], [3.308, 5.098, 16.522], [5.202, 0.124, 23.08], [10.455, 3.624, 23.086], [3.893, 7.08, 15.984], [10.407, 1.88, 19.135], [1.424, 7.124, 21.694], [6.676, 7.126, 21.697], [4.089, 3.577, 19.328], [5.202, 3.624, 23.081], [6.349, 5.374, 23.509], [5.321, 9.084, 19.331], [4.009, 0.175, 19.494], [2.215, 6.816, 14.802], [7.789, 1.876, 21.987], [3.907, 1.873, 23.45], [3.909, 5.376, 23.452], [1.102, 5.373, 23.507], [10.454, 7.124, 23.086], [10.544, 8.956, 19.592], [9.404, 6.996, 19.36], [3.951, 7.12, 21.495], [10.386, 10.261, 17.379], [8.033, 8.837, 19.792], [9.2, 3.623, 21.504], [7.79, 5.375, 21.989], [6.349, 8.877, 23.508], [9.354, 0.128, 19.38], [8.248, 3.477, 17.63], [9.339, 9.17, 12.44], [5.459, 1.455, 14.503], [6.641, 7.865, 11.071], [10.245, 4.011, 12.329], [5.453, 5.582, 15.475], [4.753, 0.493, 16.388], [6.91, 2.483, 12.885], [9.862, 10.048, 14.287], [2.483, 3.442, 18.135], [9.763, 5.872, 11.448], [3.867, 0.061, 13.702], [1.606, 0.019, 13.709], [7.452, 6.5, 15.726], [8.728, 4.515, 15.208], [8.965, 2.732, 13.753], [7.803, 0.189, 17.95], [1.131, 1.965, 17.378], [7.925, 1.986, 19.778], [8.379, 7.351, 12.321]]}, "run_times": ["melt and quench of 2 cells with the learned potential PET-MAD, 64 runs (163 atoms): 2,431 to 6,362 s each on 4 vCPUs (AMD EPYC, Intel Xeon).", "r²SCAN relaxation, 128 runs (163 atoms): 152 to 1,458 s each on 16 vCPUs (AMD EPYC, Intel Xeon).", "HSE06 single point, 4 runs (163 atoms): 861 to 1,273 s each on 16 vCPUs (AMD EPYC, Intel Xeon)."]}